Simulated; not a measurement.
{"formula": "Ru2TiSn", "space_group": "Fm-3m", "property": "point defect", "of": {"defect": "Ge on Sn's site"}, "method": {"name": "HSE06 supercell at one k-point, with the atoms held where r²SCAN left them after a search in PBEsol, and corrected for its size", "program": "VASP 6.6.1, with our DFT code for the band gap and the permittivities, and pydefect 0.10.1 for the correction"}, "notes": ["Charges from +2 to −2 were calculated, in a supercell of 52 atoms whose images lie 9.9 Å apart. There, at one mean-value k-point, away from Γ, VASP relaxed 15 defect structures with PBEsol, and then, with r²SCAN, the best at each charge that the defect held. A relaxation stops, often at its first step in the second functional, once it is predicted to gain under 4 meV more in the first or 8 meV in the second, and that gain is counted. One that runs out of steps may have up to 50 meV left. The size correction (after Kumagai and Oba) uses a static permittivity of 58, from our DFT code's perturbation theory with r²SCAN. That functional gives this crystal a direct gap of only 0.23 eV, so the permittivity is a rough one, from a coarse k-mesh that avoids the points of high symmetry.", "VASP then ran HSE06 on one of the defect's structures and on the perfect cell, with the atoms held. Those are the states that were stable in r²SCAN or might become so, and the hybrid hasn't tested any other charge. The valence-band top is the perfect cell's highest level, moved by r²SCAN's step from its k-point to the true top, and the gap of 0.7 eV is HSE06's by our DFT code. These values leave out spin–orbit coupling, which hardly changes the ground state's gap.", "An electron that might trap itself beside it wasn't sought. Only the nearest neighbours are listed, so longer bonds may be left out.", "The remaining notes are on the crystal's structure and ground state.", "In an intermetallic compound, boride, carbide or silicide of a transition metal, the gap in r²SCAN can be too wide as well as too narrow."], "values": {"host_band_gap_eV": 0.67, "stable_charges": [0], "transition_levels": []}, "structure": {"cell": {"a": 6.252}, "sites": [["Ru", "8c", 0.25, 0.25, 0.25], ["Ti", "4a", 0, 0, 0], ["Sn", "4b", 0.5, 0.5, 0.5]], "relaxed_in": "r²SCAN", "starting_structure": "a calculated one from the Materials Cloud three-dimensional crystals database, as copied in the data set Massive Atomic Diversity"}, "ground_state": {"method": "r²SCAN", "program": "our DFT code", "energy_above_hull_meV_per_atom": 0, "magnetic_order": "none"}, "notes_on_the_results": {"notes": ["The defect is neutral at every Fermi level, with no level found in the gap. No positive state was found to be stable in the gap. No negative state was found to be stable in the gap.", "Counting from the valence-band top, the study from r²SCAN's energies, in the same gap, has no level in the gap.", "At a charge of 0, it has 8 Ru at 2.65 Å and 6 Ti at 3.10 Å, where Sn had 8 Ru at 2.71 Å and 6 Ti at 3.13 Å."], "on_the_method": {"known_error": "This sort of defect wasn't checked systematically, but donors' levels deeper than 0.1 eV were 0.3 eV from measured ones on average, and anion vacancies' 0.5 eV."}}, "run_times": {"this_property": ["Our DFT code, r²SCAN single point (4 atoms, 5×5×5 k-mesh): 4 s on 4 vCPUs (Intel Xeon Platinum 8259CL).", "Our DFT code, HSE06 single point (4 atoms, 6×6×6 k-mesh): 9 s on 16 vCPUs (AMD EPYC).", "Our DFT code, HSE06 single point with band energies (4 atoms, 6×6×6 k-mesh, bands at 2 k-points): 22 s on 16 vCPUs (AMD EPYC).", "Our DFT code, r²SCAN single point with band energies (4 atoms, 7×7×7 k-mesh, bands at 4 k-points): 4 s on 4 vCPUs (AMD EPYC).", "Our DFT code, r²SCAN DFPT permittivity and Born charges with their ground state (4 atoms, 5×5×5 k-mesh): 42 s on 4 vCPUs (AMD EPYC).", "Our DFT code, r²SCAN DFPT Γ-point phonons with their ground state (4 atoms, 5×5×5 k-mesh): 69 s on 4 vCPUs (AMD EPYC).", "pydefect, finite-size charge corrections, 12 runs: 2 to 3 s each on 4 vCPUs (AMD EPYC), summing to 33 s.", "Its runs, timed or not, include those on the perfect crystal, and the semilocal search for the defect's structures."]}}